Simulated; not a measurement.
{"formula": "Ba4CoTi2O10", "space_group": "Cmce", "property": "refractive index and optical absorption", "method": {"name": "r²SCAN+U by independent particles, moved to HSE06's gap, without excitons, local fields, phonons or spin–orbit coupling", "program": "dft", "known_error": "We have no test on magnets, and in our tests on 54 other crystals with direct gaps over 1.2 eV, it missed the refractive index measured below the gap by 3% on average."}, "notes": ["In a magnet one shift for all transitions is crude, and those within an ion's own shell, which colour many such crystals, are missing.", "The onsets share the error of HSE06's gap. In our tests on 44 magnetic insulators of 3d metals, HSE06 missed the measured gap, mostly an edge of absorption, by 0.7 eV on average, and was usually too wide.", "Coordinates of k are in the reciprocal axes of the conventional cell.", "The remaining notes are on the crystal's structure and ground state.", "In our tests on oxides, the gap in r²SCAN with a U missed measured ones by 0.5 eV on average, and was about as often too wide as too narrow.", "r²SCAN+U can choose the wrong magnetic order, or give one to a crystal that really has none."], "caution": "The crystal's structure or ground state is in some doubt; see the notes after the results.", "values": {"refractive_index_at_long_wavelengths": 2.12, "electronic_permittivity": 4.49, "refractive_index_at_589_nm": 2.2, "refractive_index_at_589_nm_by_polarisation": {"along a": 2.14, "along b": 2.22, "along c": 2.23}, "birefringence_at_long_wavelengths": 0.071, "birefringence_at_589_nm": 0.092, "abbe_number": 17, "onset_of_direct_absorption_at_1_per_μm_eV": 3.25, "onset_above_band_gap_eV": 0.13, "onset_of_direct_absorption_at_10_per_μm_eV": 3.71, "direct_absorption_at_589_nm_per_μm": 0, "efficiency_of_an_ideal_solar_cell_0.5_μm_thick_by_direct_absorption_percent": 2.3}, "structure": {"cell": {"a": 5.768, "b": 13.309, "c": 12.911}, "sites": [["Ba", "8f", 0, 0.0343, 0.362], ["Ba", "8f", 0, 0.2373, 0.0996], ["Co", "4a", 0, 0, 0], ["Ti", "8f", 0, 0.1309, 0.8477], ["O", "8e", 0.25, 0.3798, 0.25], ["O", "8f", 0, 0.0352, 0.1413], ["O", "8f", 0, 0.2342, 0.3621], ["O", "16g", 0.2207, 0.1011, 0.9654]], "relaxed_in": "r²SCAN+U (U = 2.3 eV on Co and 1.4 eV on Ti)", "starting_structure": "a guess, made by putting other elements into another crystal's structure, and relaxing or resizing it with learned potentials"}, "ground_state": {"method": "r²SCAN+U", "program": "dft", "energy_above_hull_meV_per_atom": 0, "magnetic_order": "ferromagnetic", "kind_of_order_is_decided_in_this_method": false}, "notes_on_the_results": {"notes": ["Every transition is moved up by 1.24 eV, which makes the least direct gap 3.22 eV, as in HSE06. The band gap in HSE06 is 3.12 eV, and without phonons nothing is absorbed between the two.", "The transition across r²SCAN+U's least direct gap, at a point near k = (0.28, 0, 0), is weak: its Kane energy 2|p|²/m is 0.02 eV, as a mean over polarisations (0.00 along a, 0.01 along b and 0.04 along c). That is summed over the 2 transitions within about 0.03 eV of the lowest. The first transition at that point whose mean Kane energy is 1 eV or more lies 2.18 eV higher.", "Some polarisation reaches 1 per μm at 3.22 eV, and at 3.66 eV all of them do, a spread of 0.44 eV. By axis, it is first reached at 3.37 eV along a, 3.66 eV along b and 3.22 eV along c. In between, the strongest absorption falls back to 1.4 per μm, at 3.30 eV.", "Up to 10 eV, the mean ε₂, smoothed by 0.1 eV, has peaks of 2.5 at 3.9 eV, 4.7 at 6.2 eV, 4.3 at 7.6 eV and 4.6 at 9.5 eV.", "Sunlight (AM1.5G) offers 1.3 mA/cm² above the band gap of 3.12 eV, of which a film 500 nm thick on a mirror, with no reflection at its front, absorbs 0.9 by direct transitions. With only the radiative loss of a perfect absorber with that gap, a film's efficiency would be 2.3%.", "The remaining notes are on the crystal's structure and ground state.", "The magnetic order is undecided, since the lowest states are too close to rank with confidence.", "The gap depends on the order: in r²SCAN+U and on the same k-points, another state, with opposed spins and no net moment, has a gap that is 0.07 eV wider."]}, "run_times": {"this_property": ["HSE06 single point with band energies (34 atoms, 24 k-points, bands at 5 k-points, spin-polarised): 76 s on 32 vCPUs (AMD EPYC).", "r²SCAN+U single point with independent-particle optics (34 atoms, 96 k-points, 317 bands, k·p interpolation between the k-points, spin-polarised): 3.1 min on 16 vCPUs (AMD EPYC).", "r²SCAN+U single point with independent-particle optics (34 atoms, 96 k-points, 1 k-point for the optics, 119 empty bands, spin-polarised): 1.7 min on 16 vCPUs (AMD EPYC).", "Together these used 2.0 vCPU-hours."]}}